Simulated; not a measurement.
{"formula": "GdV0.375Al0.625O3", "space_group": "Pnma", "property": "random alloy", "of": {"alloy": "GdV1-xAlxO3", "x": 0.625}, "method": {"name": "r²SCAN+U (U = 1 eV on V) on a special quasirandom cell of 80 atoms, at 0 K and without the entropy of mixing; the gap is HSE06's without spin–orbit coupling, from that cell's highest filled level to its lowest empty one", "program": "The DFT code, and icet 4.0 for the arrangement", "known_error": "In our tests on seven magnetic oxides of Ti or V, HSE06's gap was 0.9 to 2.2 eV wider than the measured one."}, "notes": ["The gap is that of one small arrangement, whose outermost levels may lie on a few atoms, so it can differ in a larger cell.", "r²SCAN+U can choose the wrong magnetic order for an end member, or give one to a crystal that really has none.", "The distances are means over each shared site's 6 nearest atoms."], "values": {"band_gap_eV": 2.76, "mixing_energy_meV_per_atom": 10.7, "interaction_parameter_eV_per_shared_site": 0.229, "formation_energy_eV_per_atom": -3.494, "net_spin_moment_μB_per_atom": 1.25, "mean_sizes_of_spin_moments_in_atomic_spheres_μB": {"Gd": 6.85, "V": 1.48}, "density_g_per_cm3": 7.4, "volume_Å3_per_atom": 10.82, "volume_above_vegards_law_percent": 0.2, "mean_nearest_neighbour_distances_Å": {"V–O": 2.0, "Al–O": 1.92}}, "structure": {"cell": {"a": 5.436, "b": 7.533, "c": 5.285}, "sites": [["Gd", "4c", 0.0529, 0.25, 0.4873], [{"V": 0.375, "Al": 0.625}, "4a", 0, 0, 0], ["O", "4c", 0.4775, 0.25, 0.5863], ["O", "8d", 0.2072, 0.5453, 0.7053]], "relaxed_in": "r²SCAN+U", "starting_structure": "one between the relaxed GdVO3 and GdAlO3, both begun in the structure of GdVO3, which is a calculated one from the Materials Project"}, "ground_state": {"method": "r²SCAN+U", "program": "dft", "energy_above_hull_meV_per_atom": 11}, "notes_on_the_results": {"notes": ["The cell's spins were started in the ferrimagnetic order that was found for GdVO3, with its ions' orbitals filled as in the end members. Another cell, which was started in GdAlO3's order, gave a mixing energy of 12.1 meV per atom, at x = 0.625. No other start was tried, so a lower state may exist, and a real alloy's spins may be disordered. The mixing energy is taken from each end member's own lowest state, which for GdAlO3 is antiferromagnetic.", "Of its spins, 6 of the 6 on V ended against the net moment, and none had turned over.", "The structure is the supercell's average, in GdVO3's symmetry, and the atoms lie up to 0.11 Å from its sites. A learned potential took the relaxation's first steps, and DFT finished it.", "The formation energy is relative to ferromagnetic hcp Gd, fcc Al, V's fitted energy and O₂'s fitted energy."]}, "run_times": {"this_property": ["r²SCAN+U single point, 12 runs (20 atoms, spin-polarised): from 8 s (24 k-points, light settings) to 2.1 min (180 k-points) on 4 vCPUs, summing to 13 min.", "r²SCAN+U single point, 33 runs (spin-polarised, light settings): from 15 s to 1.8 min (both of those: 20 atoms, 90 k-points) on 16 vCPUs, summing to 22 min.", "r²SCAN+U search for the lowest filling of the orbitals, 2 runs (20 atoms, 18 k-points, spin-polarised, light settings): 48 s to 13 min each on 4 vCPUs (Intel Xeon).", "r²SCAN+U relaxation, 2 runs (20 atoms, spin-polarised): 80 s (36 k-points, 9 steps) and 5.1 min (180 k-points, 5 steps) on 4 vCPUs (Intel Xeon).", "r²SCAN+U relaxation (20 atoms, 90 k-points, spin-polarised, 4 steps): 23 s on 16 vCPUs (AMD EPYC).", "r²SCAN+U single point with band energies (20 atoms, 180 k-points, bands at 117 k-points, spin-polarised): 4 s on one H100 GPU.", "r²SCAN+U single point with band energies (20 atoms, 180 k-points, bands at 42 k-points, spin-polarised): 88 s on 4 vCPUs (Intel Xeon Platinum 8488C).", "The learned potential PET-OMat, first guess at the structure, which DFT may not use (20 atoms): 10 s on 4 vCPUs (AMD EPYC).", "r²SCAN single point, 10 runs (20 atoms, spin-polarised): from 17 s to 31 s (both of those: 54 k-points, light settings) on 4 vCPUs (Intel Xeon), summing to 3.8 min.", "r²SCAN single point, 11 runs (spin-polarised): from 7 s (40 atoms, 32 k-points, light settings) to 40 s (20 atoms, 200 k-points) on 16 vCPUs, summing to 3.0 min.", "r²SCAN relaxation, 2 runs (20 atoms, spin-polarised): 13 s (36 k-points, 6 steps) and 19 s (54 k-points, 5 steps) on 16 vCPUs (Intel Xeon).", "r²SCAN single point with band energies, 3 runs (20 atoms, 200 k-points, spin-polarised): from 26 s (bands at 22 k-points) to 41 s (bands at 81 k-points) on 16 vCPUs (Intel Xeon), summing to 1.8 min.", "The learned potential PET-OMat, relaxations of the shaken end members, with the choice of their supercell (80 atoms): 22 s on 4 vCPUs (AMD EPYC).", "icet and the learned potential PET-OMat, search for a special quasirandom structure, and its relaxation to start DFT from (80 atoms): 34 s on 4 vCPUs (AMD EPYC).", "r²SCAN+U relaxation, unconverged, 2 runs (80 atoms, 3×3×3 k-mesh, spin-polarised, 6 steps): 38 to 58 min each on 16 vCPUs (Intel Xeon).", "r²SCAN+U relaxation, 2 runs (80 atoms, 3×3×3 k-mesh, spin-polarised): 19 min (5 steps) and 30 min (6 steps) on 16 vCPUs.", "r²SCAN+U single point, 2 runs (80 atoms, 48 k-points, spin-polarised): 20 to 31 min each on 16 vCPUs.", "r²SCAN+U relaxation, with its SCF unconverged (80 atoms, 3×3×3 k-mesh, spin-polarised): 27 min on 16 vCPUs (AMD EPYC).", "r²SCAN+U relaxation, unconverged (80 atoms, 3×3×3 k-mesh, spin-polarised, 6 steps): 86 min on 32 vCPUs (AMD EPYC).", "r²SCAN+U single point with band energies, with its SCF unconverged, 4 runs (80 atoms, 48 k-points, spin-polarised): from 1.7 h (bands at 37 k-points) to 4.0 h (bands at 7 k-points) on 16 vCPUs (Intel Xeon), summing to 11 h.", "r²SCAN+U single point with band energies, 2 runs (80 atoms, 48 k-points, spin-polarised): 3.3 h (bands at 7 k-points) and 3.7 h (bands at 37 k-points) on 32 vCPUs (Intel Xeon).", "HSE06 single point (80 atoms, 8 k-points, spin-polarised): 8.7 min on 32 vCPUs (Intel Xeon).", "Together these used 523 vCPU-hours and 4 s of an H100.", "Its runs, timed or not, include those on its pure end members."]}}